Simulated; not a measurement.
{"step": "CH3CHCH* → CH3CCH* + H*", "face": "Ru(0001)", "about": "Part of a network of reactions for the thermal atomic layer deposition of Ru on itself. The slab was cut from the crystal at rev-vdW-DF2's lattice (a = 2.711, c = 4.276 Å), and is 6.4 Å thick, with its lowest 50% of atoms held. In rev-vdW-DF2's tests of this slab with Cl, CO and an adatom, a finer k-mesh than the energies' moved an energy of adsorption by up to 0.01 eV (0.5%), a wider cell (where the site was the same) by 0.01 eV (0.6%), and more held layers by 0.07 eV (3.3%), where the percentages are of those energies' mean size.", "method": "Plane-wave PAW DFT in our DFT code. rev-vdW-DF2 made the structures and vibrations, from starts that learned potentials proposed, and r²SCAN+rVV10, optB88-vdW and RPBE are single points on those structures. optB88-vdW is close kin to rev-vdW-DF2, so their agreement shows little, and RPBE has no dispersion, so it binds large fragments too weakly. A star marks what is adsorbed. Each fragment is alone in its cell on a clean face, where a film that grows is crowded and rough. Energies are electronic, with no zero-point energy unless they say so. The slab is Ru64, with its lowest 32 atoms held, in a cell of 1.02 nm² by 22.5 Å, with a dipole correction. Its k-mesh is 2×2 shifted for structures and 3×3 shifted for energies, which are extrapolated from a Gaussian smearing of 0.2 eV. Each energy had a search for lower electronic states. rev-vdW-DF2's also tested for a magnet, and the other methods have spin only where it found one. Wavenumbers are with the slab held still, so by the reduced mass the stretch of a bond to one of its atoms is too low, by up to about half where that atom is much the lighter. Reactants and products are each at their lowest found, and apart, from runs that aren't among those timed here. Atoms count as bonded within 1.22 times the sum of their covalent radii plus 0.1 Å, and hollows of different stacking aren't told apart.", "search": "The learned potential PET-MAD began 18 scans and 40 guesses with the bonds half made, and refined the lowest, which it also tried at 24 other places. DFT tried 2 of the lowest paths, and a lower one may exist. Moves between sites and conformers are taken to be faster than the step. One calculator jumped between all these structures, which is the likely cause of any warning on its trajectory's energy.", "known_errors": ["Against 15 barriers of small molecules on Ru, Rh, Ir and NiAl, derived from measurements (three are those of functionals that match molecular beams, one of them RPBE), the mean absolute error was 0.41 eV (46% of the mean size) in rev-vdW-DF2, 0.50 (55%) in r²SCAN+rVV10, 0.35 (39%) in optB88-vdW and 0.16 (18%) in RPBE. On average rev-vdW-DF2 put the 7 from the gas 0.56 eV (77%) too low, the 5 splittings on the surface 0.29 eV (31%) too low and the 3 recombinations 0.28 eV (22%) too high. In rev-vdW-DF2, 29 differences between them of over 0.2 eV (0.87 on average) were 58% off, and 86% had the right sign. So rev-vdW-DF2 missed our pass mark (0.2 eV and 25%, with differences under 50% off and 85% right in sign). RPBE met it. Trends between faces are barely tested. No measured case had a halogen, a precursor or a large ligand, or was on Mo or a silicide.", "A random 162 steps were searched again on PET-MAD alone, about three times as hard and from another seed. In rev-vdW-DF2 its top was over 0.1 eV lower (about 14% of a typical barrier) in 24, and that much higher in 11. Only 10 of the lower ones were converged saddles that lead to the products, and those were at most 0.5 eV lower.", "As a test of the program alone, VASP made r²SCAN+rVV10 single points on the same structures for 1099 steps of smaller fragments without spin. Its barriers differed from our DFT code's by a mean 0.004 eV (0.6% of their mean size), and by at most 0.03."], "outcome": "The top is a saddle that was converged on DFT's forces, with a negative curvature along its mode. DFT relaxations from its two sides gave the structures before and after it. Those could stop at 0.05 eV/Å, so either may be a shelf and no true minimum.", "top_above_the_reactants_eV": {"rev-vdW-DF2": 0.39, "r²SCAN+rVV10": 0.41, "optB88-vdW": 0.42, "RPBE": 0.45, "range": "0.06 eV, 14% of their mean size (0.03 eV without RPBE)"}, "reaction_energy_eV": {"rev-vdW-DF2": -0.52, "r²SCAN+rVV10": -0.56, "optB88-vdW": -0.43, "RPBE": -0.42, "range": "0.14 eV, 29% of their mean size (0.13 eV without RPBE)", "signs": "agree"}, "rates": {"about": "By transition-state theory, at kT/h over the highest in free energy of the top and the two sides, with no tunnelling, diffusion or count of equivalent paths. Where two fragments meet, a constant is per site, and is to be multiplied by both coverages. The adsorbate's atoms vibrate harmonically on a rigid slab, with imaginary modes and those under 50 cm⁻¹ raised to that, which understates the entropy of what is loosely bound.", "°C": [200, 300, 400], "forward": {"rev-vdW-DF2_zero_point_change_to_the_top_eV": -0.11, "rev-vdW-DF2_prefactor_over_the_top_at_300_°C_per_s": "6.8e+12", "log10_rate_constant_per_s": {"rev-vdW-DF2": [9.8, 10.4, 10.8], "r²SCAN+rVV10": [9.5, 10.1, 10.6], "optB88-vdW": [9.4, 10.0, 10.5], "RPBE": [9.1, 9.8, 10.3], "range": [0.7, 0.6, 0.5], "range_without_RPBE": [0.4, 0.4, 0.3]}}, "backward": {"rev-vdW-DF2_zero_point_change_to_the_top_eV": 0.02, "rev-vdW-DF2_prefactor_over_the_top_at_300_°C_per_s": "5.5e+12", "log10_rate_constant_per_s": {"rev-vdW-DF2": [2.8, 4.6, 5.8], "r²SCAN+rVV10": [2.2, 4.0, 5.4], "optB88-vdW": [3.5, 5.1, 6.3], "RPBE": [3.3, 5.0, 6.1], "range": [1.3, 1.1, 0.9], "range_without_RPBE": [1.3, 1.1, 0.9]}}}, "in_rev-vdW-DF2": {"apart": {"CH3CHCH*": "C to 3 Ru; H to 1 Ru; C to 1 Ru", "CH3CCH*": "C to 3 Ru (×2)", "H*": "H to 3 Ru"}, "along_the_path": {"before": {"eV_against_the_top_on_the_structures_mesh": -0.39, "parting_C3–H4_Å": 1.1, "bonded": "C to 3 Ru; H to 1 Ru; C to 1 Ru"}, "top": {"eV_against_the_top_on_the_structures_mesh": 0.0, "parting_C3–H4_Å": 1.53, "bonded": "C to 2 Ru (×2); H to 1 Ru"}, "after": {"eV_against_the_top_on_the_structures_mesh": -0.63, "parting_C3–H4_Å": 2.82, "bonded": "C to 2 Ru (×2); H to 3 Ru"}}, "at_the_top": {"bonds_to_the_slab_Å": {"C1–Ru(s)": [2.05, 2.19], "C3–Ru(s)": [2.16, 2.21], "H4–Ru(s)": [1.67]}, "own_bonds_Å": {"C1–H2": 1.1, "C1–C3": 1.41, "C3–C5": 1.51, "C5–H6": 1.1, "C5–H7": 1.1, "C5–H8": 1.1}, "bader_charge_e": -0.46, "bader_charges_e": {"C1": -0.32, "H2": 0.05, "C3": -0.24, "H4": -0.04, "C5": 0.03, "H6": 0.02, "H7": 0.02, "H8": 0.01}, "work_function_eV": {"clean": 5.3, "with_it": 4.74}, "d_band_centre_of_the_bonded_atoms_when_clean_eV": -1.46, "largest_move_of_a_slab_atom_Å": 0.09, "wavenumbers_cm-1": "750i 116 144 172 226 285 388 449 564 604 743 906 980 989 1093 1280 1346 1406 1419 1857 2911 2967 2977 3001", "structure_Å": "C1 0.00 0.00 1.68; H2 -0.03 0.75 2.48; C3 -0.71 -1.22 1.79; H4 0.19 -2.45 1.73; C5 -1.54 -1.61 2.99; H6 -0.90 -1.97 3.80; H7 -2.11 -0.73 3.35; H8 -2.26 -2.41 2.75; Ru(s) -1.48 -0.07 0.07; Ru(s) 1.24 -0.06 0.05; Ru(s) -0.11 -2.41 0.09"}}, "run_times": ["a search for a fragment's poses with the learned potential PET-MAD (72 atoms): 148 s on 16 vCPUs (AMD EPYC).", "a search for a step's saddles with the learned potential PET-MAD (72 atoms): 329 s on 16 vCPUs (AMD EPYC).", "rev-vdW-DF2 search for a saddle and its ends in our DFT code, with the learned potential PET-MAD choosing the steps (72 atoms): 427 s on 16 vCPUs (AMD EPYC).", "rev-vdW-DF2 relaxation of a slab in our DFT code (64 atoms): 29 s on 16 vCPUs (AMD EPYC).", "rev-vdW-DF2 single point on a slab in our DFT code, with a search for lower electronic states, 3 runs (64 to 72 atoms): 16 to 310 s each on 16 vCPUs (AMD EPYC).", "r²SCAN+rVV10 single point on a slab in our DFT code, with a search for lower electronic states, 2 runs (64 to 72 atoms): 130 to 215 s each on 16 vCPUs (AMD EPYC).", "optB88-vdW single point on a slab in our DFT code, with a search for lower electronic states, 2 runs (64 to 72 atoms): 32 to 44 s each on 16 vCPUs (AMD EPYC).", "RPBE single point on a slab in our DFT code, with a search for lower electronic states, 2 runs (64 to 72 atoms): 24 to 34 s each on 16 vCPUs (AMD EPYC).", "rev-vdW-DF2 force constants of an adsorbate by finite differences in our DFT code, 2 runs (72 atoms): 239 to 253 s each on 16 vCPUs (AMD EPYC)."]}